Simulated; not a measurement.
{"formula": "LaMgCu4Al2", "space_group": "R-3m", "property": "optical response and colour of a metal", "method": {"name": "r²SCAN", "program": "dft", "known_error": "In our tests on 21 metals, its reflectance near 633 nm missed the measured one by 4 percentage points in the median, but by 19 to 28 in copper, TiN and AuAl₂, and in an earlier test by 38 in VN."}, "notes": ["The spectrum is that of independent particles, without local fields or spin–orbit coupling. The free electrons' damping isn't calculated, but taken as 0.1 eV. The transitions between bands are smeared by 0.1 eV, and their lifetimes, which would smooth peaks and dips, are left out.", "A reflectance is a flat surface's at normal incidence, and the colour is that of its mirror reflection in daylight. They and ε are means over polarisations. The film is free-standing and has that mean ε, and the sunlight is AM1.5G. The sphere is far smaller than the wavelength, and a value for a range is a mean over photon energy. The dip is the lowest clear local minimum from 390 to 750 nm, and its place is only rough.", "r²SCAN puts the filled d bands of Cu too high, so any transitions from them begin too low, in a true metal by some tenths of an eV. r²SCAN misplaces the f levels of La, so the transitions from or to them are unreliable.", "The lowest plasmon is taken as the first energy at which ε₁ rises through zero with an ε₂ under 2, or under 5 if that zero is sharp. The strongest peak of energy loss can lie far higher. Over 8 eV ε₁ often grazes zero, so the plasmon can be many eV wide, and another zero could have counted. Its energy hasn't been tested against measurement."], "values": {"unscreened_plasma_energy_of_free_electrons_eV": 5.27, "least_unscreened_plasma_energy_over_polarisations_eV": 3.58, "polarisation_of_plasmon_and_onset": "across c", "lowest_plasmon_eV": 12.74, "interband_onset_eV": null, "reflectance_percent": {"450 nm": 47, "550 nm": 52, "633 nm": 54, "650 nm": 56}, "permittivity_at_633_nm": {"ε1": -2.9, "ε2": 12}, "dip_in_reflectance": {"wavelength_nm": 440, "reflectance_percent": 46}, "interband_ε2": {"0.5 eV": 77, "0.75 eV": 43, "1 eV": 30, "1.25 eV": 21, "1.5 eV": 14, "2 eV": 12, "3 eV": 14, "5 eV": 5.4}, "plasmonic_quality_−ε1/ε2_at_633_nm": 0.25, "colour_CIELAB": {"L*": 77, "a*": 0, "b*": 3, "C*": 3}, "sunlight_absorbed_by_an_opaque_piece_percent": 34, "daylight_through_a_10_nm_film_percent": 32, "width_of_hyperbolic_range_eV": 0.0, "absorption_of_a_small_sphere_in_water_um2_per_um3": {"400 to 700 nm": 20, "700 to 1350 nm": 4.9}, "mean_interband_ε2_from_800_to_2500_nm": 33}, "structure": {"cell": {"a": 4.199, "c": 27.075}, "sites": [["La", "3a", 0, 0, 0], ["Mg", "3b", 0, 0, 0.5], ["Cu", "6c", 0, 0, 0.1177], ["Cu", "6c", 0, 0, 0.4073], ["Al", "6c", 0, 0, 0.2379]], "relaxed_in": "r²SCAN", "starting_structure": "a calculated one from the Alexandria database"}, "ground_state": {"method": "r²SCAN", "program": "dft", "energy_above_hull_meV_per_atom": 96, "magnetic_order": "none"}, "notes_on_the_results": {"notes": ["The free electrons' plasma energy is 5.27 eV (5.9 across c and 3.6 along c). The plasmon is given for light polarised across c, where the crystal conducts best. That polarisation's ε₁ first rises through zero at 2.86 eV, but with an ε₂ of 12 that is too damped to count as a plasmon. The lowest zero that is sharp, or has little loss, is the plasmon at 12.74 eV.", "Up to 8 eV, the mean ε₂ of the transitions between bands has a local peak of 14 at 2.4 eV. For light polarised across c, the ε₂ of the transitions between bands is already over 1 at 0.3 eV, the lowest energy that is looked at, so no onset is given. A clear window, in which it stays under 1 just above the plasmon, is looked for only where the plasmon lies under 5 eV.", "At 633 nm, by axis, ε is −6.0 + 9.7i across c and 3.4 + 15i along c. Depending on the polarisation, it reflects 58% across c and 46% along c, a contrast of 12 points.", "The absorption of a small sphere of it in water has no strong, clear peak between 0.5 and 5 eV, but rises to 95 μm² per μm³ by 5 eV. The sphere's plasmon needs ε₁ near −3.5 and a small ε₂.", "From 1.81 eV to 2.30 eV, ε₁ is negative for one polarisation and positive for another. But to count as hyperbolic it has to be larger in size than ε₂ in both, and no such range is 0.05 eV wide. Within that stretch it comes nearest at 2.00 eV, where ε is −5.5 + 9.9i across c and 3.7 + 16i along c."]}, "run_times": {"this_property": ["r²SCAN single point with independent-particle optics (8 atoms, 512 k-points, 107 bands, k·p interpolation between the k-points): 69 s on 4 vCPUs (Intel Xeon)."]}}